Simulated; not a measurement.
{"fragment": "SiH4", "formula": "SiH4", "covered_by": "acac*, 5 in the cell, or 3.1 a nm²", "abbreviations": {"acac": "acetylacetonate, C5H7O2"}, "face": "Ir(111)", "about": "Part of a network of reactions for the thermal atomic layer deposition of Ir on itself. The slab was cut from the crystal at rev-vdW-DF2's lattice (a = 3.859 Å), and is 11.1 Å thick, with its lowest 67% of atoms held. In rev-vdW-DF2's tests of this slab with Cl, CO and an adatom, a finer k-mesh than the energies' moved an energy of adsorption by up to 0.02 eV (1.0%), a wider cell (where the site was the same) by 0.05 eV (2.3%), and more held layers by 0.06 eV (2.9%), where the percentages are of those energies' mean size.", "method": "Plane-wave PAW DFT in our DFT code. rev-vdW-DF2 made the structures and vibrations, from starts that learned potentials proposed, and r²SCAN+rVV10, optB88-vdW and RPBE are single points on those structures. optB88-vdW is close kin to rev-vdW-DF2, so their agreement shows little. RPBE has no dispersion, so it binds large fragments too weakly, to the slab and to each other. A star marks what is adsorbed. Energies are electronic, with no zero-point energy unless they say so. PET-MAD ran with D3 dispersion. The slab is Ir150, with its lowest 100 atoms held, in a cell of 1.61 nm² by 32.5 Å, with a dipole correction. Its k-mesh is 2×2 shifted for structures and 3×3 shifted for energies, which are extrapolated from a Gaussian smearing of 0.2 eV. Each energy had a search for lower electronic states. rev-vdW-DF2's also tested for a magnet, and the other methods have spin only where it found one. In a bond or a structure the slab's atoms are marked (s) and the layer's (l), and z is from the slab's highest atom under the layer alone. Atoms count as bonded within 1.22 times the sum of their covalent radii plus 0.1 Å, and hollows of different stacking aren't told apart. Wavenumbers are with the slab held still, so by the reduced mass the stretch of a bond to one of its atoms is too low, by up to about half where that atom is much the lighter. The layer is held still too, so the stretch of a heavy atom's bond to one of its light atoms can be several times too low. The layer's copies are spectators, and whatever the equation names is added to them. Every structure has that same count, which stay whole on the slab but are arranged anew, and its energy is taken against the layer alone, as its own search arranged it, which needn't be the lowest way. What is added can squeeze the spectators into the rest of a small cell, which can cost more than on a wide face at this coverage. Only a metal atom that is added, bare or in a complex, may bond to spectators, and not if one of its ligands is their like. Any other bond to one counts as another species, and so as another step. Whether such a layer would form, or last at a process's temperature, isn't tested here.", "the_layer_alone_in_rev-vdW-DF2": {"copies_by_their_bonds": {"C to 1 Ir; O to 1 Ir (×2)": 3, "C to 1 Ir (×2); O to 1 Ir (×2)": 2}}, "known_errors": ["Against 9 binding energies of H, O and small molecules on Ru, Rh and Ir, derived from measurements, the mean absolute error was 0.33 eV (29% of the mean size) in rev-vdW-DF2, 0.49 (43%) in r²SCAN+rVV10, 0.33 (29%) in optB88-vdW and 0.29 (25%) in RPBE. In rev-vdW-DF2, all of them were too strong. RPBE's error is mostly that of NH₃ and two alkanes, which it binds too weakly or not at all. In rev-vdW-DF2, 7 differences between them of over 0.2 eV (0.61 on average) were 25% off, and 100% had the right sign. So rev-vdW-DF2 missed our pass mark (0.2 eV and 25%, with differences under 50% off and 85% right in sign). Trends between faces are barely tested. No measured case had a halogen, a precursor or a large ligand, or was on Mo or a compound.", "That check is of clean faces. Among spectators only two values were checked, water's binding among O on Ru and CO's barrier to burning among O on Rh (with 0.44 of a layer, against the measured 0.5), and the mean absolute error was 0.18 eV (20% of the mean size) in rev-vdW-DF2, 0.33 (37%) in r²SCAN+rVV10, 0.18 (21%) in optB88-vdW and 0.27 (30%) in RPBE. These are too few for a pass.", "A lower arrangement may exist. A fragment that is no step's reactant has seldom had such a start.", "Of 161 random states and tops on covered faces, a search twice as long from another seed found one lower by over 0.1 eV for 29 (18%), by 1.12 eV at most, and only a higher one for 25. It found one for 1 of the 2 that had none.", "In 14 random cases with no spin in the narrower cells, VASP's r²SCAN+rVV10 gave the saddles' heights over their two ends within 0.008 eV of this program's on average (1.0% of their mean size), and 0.04 eV at worst."], "search": "The learned potential PET-MAD relaxed 56 starts, and then 48 changes to the lowest. The starts brought the free molecule down onto the layer or into a hole in it, so a lower form may lie behind a barrier. Some were set aside, as it broke up (15 starts); two spectators came within bonding distance (1 start). Another learned potential relaxed the lowest again. DFT relaxed 5 of the proposed structures.", "reaction": "SiH4(g) → SiH4*", "its_energy_eV": {"covered": {"rev-vdW-DF2": -0.21, "r²SCAN+rVV10": -0.23, "optB88-vdW": -0.29, "RPBE": 0.18, "range": "0.47 eV, 207% of their mean size (0.08 eV without RPBE)", "signs": "differ, but only by RPBE's"}}, "in_rev-vdW-DF2": {"bonded": "it lies clear of the slab", "bonds_to_the_slab_Å": "none, and the nearest contact is 4.87 Å", "own_bonds_Å": {"Si1–H2": 1.49, "Si1–H3": 1.49, "Si1–H4": 1.49, "Si1–H5": 1.49}, "bader_charge_e": 0.01, "bader_charges_e": {"Si1": 2.62, "H2": -0.66, "H3": -0.66, "H4": -0.65, "H5": -0.65}, "work_function_eV": {"the_layer_alone": 3.24, "with_it": 3.29}, "wavenumbers_cm-1": "34 46 57 84 115 142 879 881 882 946 948 2165 2172 2176 2200", "to_the_nearest_spectators_Å": ["H5–H(l) 3.06", "Si1–H(l) 3.26", "Si1–H(l) 3.39"], "structure_Å": "Si1 0.00 0.00 6.02; H2 1.05 -0.99 6.37; H3 -1.13 -0.12 6.98; H4 -0.49 -0.26 4.64; H5 0.57 1.38 6.10; H(l) 2.68 2.78 4.39; H(l) 2.76 -0.22 4.30; H(l) -1.55 2.37 4.16"}, "notes": ["On the clean face it relaxed to SiH* + 3 H*.", "Some of the clean face's values are from a cell of another width."], "doubts": ["Some of these results are doubtful; see the notes after them."], "notes_on_the_results": {"doubts": ["SiH4* has a pose 0.14 eV lower in rev-vdW-DF2 that counts as broken, though its Si–H distance is only 1.98 Å, so its energy depends on where a bond is taken to end.", "In rev-vdW-DF2 2 of 5 starts of SiH4* didn't stay as they were. The lowest of those became SiH3* + H*, 0.22 eV below the given state, which may be short-lived.", "On PET-MAD 16 of 56 starts of SiH4* broke up, so it may split where it reaches the slab, as most of those starts put it in a ready hole in the layer. Its state is only the lowest that stayed whole."]}, "run_times": ["a search for a fragment's layers with the learned potential PET-MAD (276 atoms): 7,503 s on 16 vCPUs (AMD EPYC).", "anneals by molecular dynamics, and relaxations with a learned potential, and not DFT (220 atoms): 168 s on one shared H100.", "relaxations with a learned potential, and not DFT, 2 runs (220 to 225 atoms): 4 to 5 s each on one shared H100.", "rev-vdW-DF2 relaxation of a slab in our DFT code, 10 runs (220 to 225 atoms): 433 to 3,166 s each on 16 vCPUs (AMD EPYC, Intel Xeon).", "a run of our DFT code that needed more memory, 3 runs (220 to 225 atoms): 724 to 915 s each on 32 vCPUs (AMD EPYC).", "rev-vdW-DF2 single point on a slab in our DFT code, with a search for lower electronic states, 3 runs (220 to 225 atoms): 925 to 2,476 s each on 60 vCPUs (Intel Xeon).", "a search for a fragment's poses with the learned potential PET-MAD (155 atoms): 454 s on 16 vCPUs (AMD EPYC).", "a search for a fragment's poses among spectators with the learned potential PET-MAD (225 atoms): 2,895 s on 16 vCPUs (AMD EPYC).", "r²SCAN+rVV10 single point on a slab in our DFT code, with a search for lower electronic states, 3 runs (220 to 225 atoms): 481 to 822 s each on 32 vCPUs (AMD EPYC, Intel Xeon).", "optB88-vdW single point on a slab in our DFT code, with a search for lower electronic states, 3 runs (220 to 225 atoms): 173 to 788 s each on 32 vCPUs (AMD EPYC, Intel Xeon).", "RPBE single point on a slab in our DFT code, with a search for lower electronic states, 3 runs (220 to 225 atoms): 147 to 436 s each on 32 vCPUs (AMD EPYC, Intel Xeon).", "rev-vdW-DF2 single point on a slab in our DFT code, with a search for lower electronic states (220 atoms): 237 s on 16 vCPUs (Intel Xeon).", "rev-vdW-DF2 force constants of an adsorbate by finite differences in our DFT code (225 atoms): 3,211 s on 16 vCPUs (Intel Xeon).", "rev-vdW-DF2 relaxation with a molecule's height held in our DFT code, with the learned potential PET-MAD choosing the steps (225 atoms): 867 s on 16 vCPUs (AMD EPYC)."]}